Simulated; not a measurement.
{"formula": "KY2CuBr8", "space_group": "P-1", "property": "spin–orbit splittings at the band edges", "method": {"name": "r²SCAN with spin–orbit coupling", "program": "dft", "known_error": "In our tests on 11 semiconductors with no atom heavier than tellurium, r²SCAN's split-off energies were typically 5% under the measured ones (in Carrier and Wei, arXiv:cond-mat/0403409), while its gaps are usually too narrow, and its spin splittings have had only one test against measurement (Sakano et al., arXiv:1205.3005)."}, "notes": ["The bands, and so the gap, were made self-consistent with spin–orbit coupling, with no atom moved.", "The crystal has an inversion, which with time reversal keeps every level twofold, so no band's spins are split.", "The remaining notes are on the crystal's structure and ground state.", "r²SCAN binds monovalent Cu in halides too weakly against divalent Cu and the metal, by 0.3 to 0.5 eV for each Cu atom in our tests against measurement. So it makes the real CuCl, CuBr and CuI unstable, and halides with less Cu too stable.", "r²SCAN+rVV10 puts Cu's and Ag's filled d levels too high, so such a compound's gap is typically 1 to 2 eV too narrow, and can close."], "values": {"r²SCAN_gap_without_the_coupling_eV": 2.2, "r²SCAN_gap_with_the_coupling_eV": 2.18, "valence_top_at": "Γ", "conduction_bottom_at": "Γ", "valence_spin_splitting_meV": 0, "valence_spin_splitting_coefficient_α_eV_Å": 0, "conduction_spin_splitting_meV": 0, "conduction_spin_splitting_coefficient_α_eV_Å": 0}, "structure": {"cell": {"a": 6.742, "b": 7.758, "c": 8.341, "alpha": 83.6, "beta": 89.42, "gamma": 65.46}, "sites": [["K", "1a", 0, 0, 0], ["Y", "2i", 0.0203, 0.4813, 0.2593], ["Cu", "1b", 0, 0, 0.5], ["Br", "2i", 0.1979, 0.7667, 0.7024], ["Br", "2i", 0.261, 0.2775, 1.0059], ["Br", "2i", 0.2638, 0.2617, 0.5407], ["Br", "2i", 0.2749, 0.671, 0.2554]], "relaxed_in": "r²SCAN+rVV10", "starting_structure": "a calculated one from the Alexandria database"}, "ground_state": {"method": "r²SCAN+rVV10", "program": "dft", "energy_above_hull_meV_per_atom": 80, "magnetic_order": "none"}, "notes_on_the_results": {"notes": ["Without the coupling, neither edge is a threefold level that lies clear of the other bands, so no split-off energy is given."]}, "run_times": {"this_property": ["r²SCAN single point (12 atoms, 36 k-points): 24 s on 4 vCPUs (Intel Xeon).", "r²SCAN single point (12 atoms, 120 k-points): 15 s on 16 vCPUs (Intel Xeon).", "r²SCAN single point with band energies, 2 runs (12 atoms, 36 k-points): 10 s (bands at 38 k-points) and 12 s (bands at 104 k-points) on 16 vCPUs (Intel Xeon).", "r²SCAN+SOC single point with band energies (12 atoms, 36 k-points, with a search for the band edges over many further k-points): 11 s on 16 vCPUs (AMD EPYC).", "Together these used 14 vCPU-minutes."]}}